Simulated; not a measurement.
{"formula": "Ti3Pt4Bi4", "space_group": "I-42m", "property": "band gap", "method": {"name": "HSE06, without phonons or spin–orbit coupling, but for the values that name the coupling", "program": "dft", "known_error": "In our tests on nine compounds of Pd, Pt or Ir without moments, none an oxide, fluoride or chloride, HSE06 missed the measured gap by 0.3 eV on average, either way."}, "notes": ["HSE06's band edges were sought on its k-mesh, at points where the ground state's bands lie at or near their edges, and where its own levels pointed to a narrower gap. So a place that symmetry doesn't fix is usually taken from those bands, and is only rough.", "The change that spin–orbit coupling makes to the gap is from HSE06 made self-consistent with it.", "Coordinates of k are in the reciprocal axes of the conventional cell."], "values": {"band_gap_eV": 0.73, "gap_type": "indirect", "valence_top_at": "zone-boundary point k = (0.5, 0.5, 0.5)", "conduction_bottom_at": "zone-boundary point k = (0, 0, 1)", "least_direct_gap_eV": 1.41, "least_direct_gap_at": "near k = (0.02, 0, 0.56)", "band_gap_with_spin_orbit_eV": 0.65, "least_direct_gap_with_spin_orbit_eV": 1.3}, "structure": {"cell": {"a": 6.371, "c": 12.372}, "sites": [["Ti", "2a", 0, 0, 0], ["Ti", "4d", 0, 0.5, 0.25], ["Pt", "8i", 0.2249, 0.2249, 0.132], ["Bi", "4c", 0, 0.5, 0], ["Bi", "4e", 0, 0, 0.2779]], "relaxed_in": "r²SCAN", "starting_structure": "a calculated one from the Open Quantum Materials Database"}, "ground_state": {"method": "r²SCAN", "program": "dft", "energy_above_hull_meV_per_atom": 50, "band_gap_eV": 0.48, "band_gap_with_spin_orbit_eV": 0.42, "magnetic_order": "none"}, "notes_on_the_results": {"notes": ["The coupling changes the ground state's gap by at most a third, and on average narrows its direct gaps by under a third of the least one, so the bands are taken not to be inverted by it."]}, "run_times": {"this_property": ["HSE06 single point with band energies, 2 runs (11 atoms): 17 s (32 k-points, bands at 4 k-points) and 59 s (75 k-points, bands at 6 k-points) on 16 vCPUs.", "HSE06+SOC single point with band energies (11 atoms, 75 k-points, bands at 4 k-points): 2.7 min on 32 vCPUs (AMD EPYC).", "Together these used 1.8 vCPU-hours."]}}